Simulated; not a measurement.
{"series": "Ions by the loss of Cl from TiH₄₋ₙClₙ, in the gas", "what_changes": "the number of H ligands that Cl replaces, n", "about": "These values are gathered from the members' own records, and the series may have further members that aren't given here. A pair of members is compared in the methods that have both. The methods disagree on it if two put it in opposite orders, each by more than any stated margin, and it's otherwise too close to tell if one is within that margin. Signs are counted likewise. A percentage is null where the mean size is within the margin. Agreement between methods doesn't show that they're right.", "quantities": [{"quantity": "the threshold at 0 K of dissociative attachment, with the electron on what is lost, in eV", "methods_and_checks": ["A threshold is the least energy that an electron has to bring for the parts at rest, with no barrier or resonance calculated, and a negative one means that the step gives out energy. Single points in PySCF, in a triple-zeta basis with diffuse functions (quadruple zeta for CCSD(T)), on ωB97X-D3(BJ) structures, with a shared spin–orbit shift and, unless the value is vertical, zero-point energy. A member may never have been made. Each ion has the lowest form that any start reached. Other isomers weren't searched for, and may lie lower. Thresholds of attachment aren't checked against measurements."], "members": [{"member": "e⁻ + TiH3Cl → TiH3 + Cl⁻", "ωB97M-V": 0.75, "PBE0-D3(BJ)": 0.88, "r²SCAN-D4": 1.12, "B2GP-PLYP-D3(BJ)": 0.99, "CCSD(T)": 1.04}, {"member": "e⁻ + TiH2Cl2 → TiH2Cl + Cl⁻", "ωB97M-V": 0.63, "PBE0-D3(BJ)": 0.79, "r²SCAN-D4": 1.05, "B2GP-PLYP-D3(BJ)": 0.92, "CCSD(T)": 0.95}, {"member": "e⁻ + TiHCl3 → TiHCl2 + Cl⁻", "note": "ωB97M-V is 0.38 eV from CCSD(T) for this value, so the main value is unsure.", "ωB97M-V": 0.41, "PBE0-D3(BJ)": 0.6, "r²SCAN-D4": 0.89, "B2GP-PLYP-D3(BJ)": 0.77, "CCSD(T)": 0.79}, {"member": "e⁻ + TiCl4 → TiCl3 + Cl⁻", "note": "ωB97M-V is 0.41 eV from CCSD(T) for this value, so the main value is unsure. CCSD(T) is unsure, since its triples move it by 0.64 eV for this value.", "ωB97M-V": 0.03, "PBE0-D3(BJ)": 0.27, "r²SCAN-D4": 0.58, "B2GP-PLYP-D3(BJ)": 0.51, "CCSD(T)": 0.44}], "agreement": {"margin": 0.05, "all methods": {"on_each_member's_sign": {"agree": 3, "disagree": 0, "too_close_to_tell": 1}, "on_each_pair's_order": {"agree": 6, "disagree": 0}}, "PBE0-D3(BJ) against ωB97M-V": {"on_each_member's_sign": {"agree": 3, "disagree": 0, "too_close_to_tell": 1}, "on_each_pair's_order": {"agree": 6, "disagree": 0}, "mean_difference": 0.18, "mean_absolute_difference_as_percent_of_the_mean_size": 39.6, "mean_absolute_difference_in_changes_between_members_as_percent_of_their_mean_size": 15.1}, "r²SCAN-D4 against ωB97M-V": {"on_each_member's_sign": {"agree": 3, "disagree": 0, "too_close_to_tell": 1}, "on_each_pair's_order": {"agree": 6, "disagree": 0}, "mean_difference": 0.455, "mean_absolute_difference_as_percent_of_the_mean_size": 100.0, "mean_absolute_difference_in_changes_between_members_as_percent_of_their_mean_size": 25.2}, "B2GP-PLYP-D3(BJ) against ωB97M-V": {"on_each_member's_sign": {"agree": 3, "disagree": 0, "too_close_to_tell": 1}, "on_each_pair's_order": {"agree": 6, "disagree": 0}, "mean_difference": 0.343, "mean_absolute_difference_as_percent_of_the_mean_size": 75.3, "mean_absolute_difference_in_changes_between_members_as_percent_of_their_mean_size": 33.2}, "CCSD(T) against ωB97M-V": {"on_each_member's_sign": {"agree": 3, "disagree": 0, "too_close_to_tell": 1}, "on_each_pair's_order": {"agree": 6, "disagree": 0}, "mean_difference": 0.35, "mean_absolute_difference_as_percent_of_the_mean_size": 76.9, "mean_absolute_difference_in_changes_between_members_as_percent_of_their_mean_size": 17.6}}}, {"quantity": "the threshold at 0 K of dissociative ionisation, in eV", "methods_and_checks": ["A threshold is the least energy that an electron has to bring for the parts at rest, with no barrier or resonance calculated, and a negative one means that the step gives out energy. Single points in PySCF, in a triple-zeta basis with diffuse functions (quadruple zeta for CCSD(T)), on ωB97X-D3(BJ) structures, with a shared spin–orbit shift and, unless the value is vertical, zero-point energy. A member may never have been made. Each ion has the lowest form that any start reached. Other isomers weren't searched for, and may lie lower. The check that follows covers only the members that are marked as within it. On 16 measured thresholds of dissociative ionisation (of halomethanes, three hydrides and three carbonyls), ωB97M-V is off by a mean of 0.25 eV (2.1%), which passes the limit of 3% that was set beforehand, as do its trends."], "members": [{"member": "e⁻ + TiH3Cl → TiH3⁺ (rearranged) + Cl + 2 e⁻", "note": "TiH3⁺ has 1 new H–H contact at a bonding distance (0.77 Å). So this value isn't comparable with an intact ion's. ωB97M-V is 0.40 eV from CCSD(T) for this value, so the main value is unsure. CCSD(T) is unsure, since its triples move it by 0.62 eV for this value.", "ωB97M-V": 11.4, "PBE0-D3(BJ)": 11.44, "r²SCAN-D4": 11.89, "B2GP-PLYP-D3(BJ)": 11.5, "CCSD(T)": 11.8}, {"member": "e⁻ + TiH2Cl2 → TiH2Cl⁺ (rearranged) + Cl + 2 e⁻", "note": "TiH2Cl⁺ has 1 new H–H contact at a bonding distance (0.77 Å). So this value isn't comparable with an intact ion's. ωB97M-V is 0.45 eV from CCSD(T) for this value, so the main value is unsure. CCSD(T) is unsure, since its triples move it by 0.69 eV for this value.", "ωB97M-V": 11.62, "PBE0-D3(BJ)": 11.68, "r²SCAN-D4": 12.13, "B2GP-PLYP-D3(BJ)": 11.8, "CCSD(T)": 12.07}, {"member": "e⁻ + TiHCl3 → TiHCl2⁺ + Cl + 2 e⁻", "note": "The triplet of TiHCl2⁺ lies too close to its singlet to be sure of its spin.", "ωB97M-V": 12.82, "PBE0-D3(BJ)": 12.81, "r²SCAN-D4": 12.89, "B2GP-PLYP-D3(BJ)": 12.85, "CCSD(T)": 12.87}, {"member": "e⁻ + TiCl4 → TiCl3⁺ + Cl + 2 e⁻", "ωB97M-V": 12.79, "PBE0-D3(BJ)": 12.77, "r²SCAN-D4": 12.82, "B2GP-PLYP-D3(BJ)": 12.77, "CCSD(T)": 12.82}], "agreement": {"margin": 0.05, "all methods": {"on_each_member's_sign": {"agree": 4, "disagree": 0}, "on_each_pair's_order": {"agree": 5, "disagree": 0, "too_close_to_tell": 1}}, "PBE0-D3(BJ) against ωB97M-V": {"on_each_member's_sign": {"agree": 4, "disagree": 0}, "on_each_pair's_order": {"agree": 5, "disagree": 0, "too_close_to_tell": 1}, "mean_difference": 0.0175, "mean_absolute_difference_as_percent_of_the_mean_size": 0.3, "mean_absolute_difference_in_changes_between_members_as_percent_of_their_mean_size": 5.3}, "r²SCAN-D4 against ωB97M-V": {"on_each_member's_sign": {"agree": 4, "disagree": 0}, "on_each_pair's_order": {"agree": 5, "disagree": 0, "too_close_to_tell": 1}, "mean_difference": 0.275, "mean_absolute_difference_as_percent_of_the_mean_size": 2.3, "mean_absolute_difference_in_changes_between_members_as_percent_of_their_mean_size": 34.3}, "B2GP-PLYP-D3(BJ) against ωB97M-V": {"on_each_member's_sign": {"agree": 4, "disagree": 0}, "on_each_pair's_order": {"agree": 5, "disagree": 0, "too_close_to_tell": 1}, "mean_difference": 0.0725, "mean_absolute_difference_as_percent_of_the_mean_size": 0.7, "mean_absolute_difference_in_changes_between_members_as_percent_of_their_mean_size": 12.3}, "CCSD(T) against ωB97M-V": {"on_each_member's_sign": {"agree": 4, "disagree": 0}, "on_each_pair's_order": {"agree": 5, "disagree": 0, "too_close_to_tell": 1}, "mean_difference": 0.233, "mean_absolute_difference_as_percent_of_the_mean_size": 1.9, "mean_absolute_difference_in_changes_between_members_as_percent_of_their_mean_size": 29.7}}}, {"quantity": "the threshold at 0 K of dissociative attachment, with the electron on what remains, in eV", "methods_and_checks": ["A threshold is the least energy that an electron has to bring for the parts at rest, with no barrier or resonance calculated, and a negative one means that the step gives out energy. Single points in PySCF, in a triple-zeta basis with diffuse functions (quadruple zeta for CCSD(T)), on ωB97X-D3(BJ) structures, with a shared spin–orbit shift and, unless the value is vertical, zero-point energy. A member may never have been made. Each ion has the lowest form that any start reached. Other isomers weren't searched for, and may lie lower. Thresholds of attachment aren't checked against measurements."], "members": [{"member": "e⁻ + TiH3Cl → TiH3⁻ + Cl", "ωB97M-V": 3.12, "PBE0-D3(BJ)": 3.21, "r²SCAN-D4": 3.55, "B2GP-PLYP-D3(BJ)": 3.41, "CCSD(T)": 3.45}, {"member": "e⁻ + TiH2Cl2 → TiH2Cl⁻ + Cl", "note": "ωB97M-V is 0.41 eV from CCSD(T) for this value, so the main value is unsure. CCSD(T) is unsure, since its triples move it by 0.62 eV for this value.", "ωB97M-V": 2.61, "PBE0-D3(BJ)": 2.75, "r²SCAN-D4": 3.12, "B2GP-PLYP-D3(BJ)": 2.95, "CCSD(T)": 3.01}, {"member": "e⁻ + TiHCl3 → TiHCl2⁻ + Cl", "note": "ωB97M-V is 0.49 eV from CCSD(T) for this value, so the main value is unsure. CCSD(T) is unsure, since its triples move it by 0.78 eV for this value.", "ωB97M-V": 2.1, "PBE0-D3(BJ)": 2.31, "r²SCAN-D4": 2.76, "B2GP-PLYP-D3(BJ)": 2.54, "CCSD(T)": 2.59}, {"member": "e⁻ + TiCl4 → TiCl3⁻ + Cl", "note": "ωB97M-V is 0.57 eV from CCSD(T) for this value, so the main value is unsure. CCSD(T) is unsure, since its triples move it by 1.02 eV for this value.", "ωB97M-V": 1.43, "PBE0-D3(BJ)": 1.76, "r²SCAN-D4": 2.32, "B2GP-PLYP-D3(BJ)": 2.01, "CCSD(T)": 2.0}], "agreement": {"margin": 0.05, "all methods": {"on_each_member's_sign": {"agree": 4, "disagree": 0}, "on_each_pair's_order": {"agree": 6, "disagree": 0}}, "PBE0-D3(BJ) against ωB97M-V": {"on_each_member's_sign": {"agree": 4, "disagree": 0}, "on_each_pair's_order": {"agree": 6, "disagree": 0}, "mean_difference": 0.193, "mean_absolute_difference_as_percent_of_the_mean_size": 8.3, "mean_absolute_difference_in_changes_between_members_as_percent_of_their_mean_size": 14.2}, "r²SCAN-D4 against ωB97M-V": {"on_each_member's_sign": {"agree": 4, "disagree": 0}, "on_each_pair's_order": {"agree": 6, "disagree": 0}, "mean_difference": 0.622, "mean_absolute_difference_as_percent_of_the_mean_size": 26.9, "mean_absolute_difference_in_changes_between_members_as_percent_of_their_mean_size": 27.4}, "B2GP-PLYP-D3(BJ) against ωB97M-V": {"on_each_member's_sign": {"agree": 4, "disagree": 0}, "on_each_pair's_order": {"agree": 6, "disagree": 0}, "mean_difference": 0.413, "mean_absolute_difference_as_percent_of_the_mean_size": 17.8, "mean_absolute_difference_in_changes_between_members_as_percent_of_their_mean_size": 17.4}, "CCSD(T) against ωB97M-V": {"on_each_member's_sign": {"agree": 4, "disagree": 0}, "on_each_pair's_order": {"agree": 6, "disagree": 0}, "mean_difference": 0.447, "mean_absolute_difference_as_percent_of_the_mean_size": 19.3, "mean_absolute_difference_in_changes_between_members_as_percent_of_their_mean_size": 14.5}}}]}